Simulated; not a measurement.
{"formula": "Cu4Au11Zn9", "space_group": "Cmmm", "property": "orbital make-up of the electronic states", "method": {"name": "r²SCAN, with Löwdin's projections of the states", "program": "our DFT code", "known_error": "In our tests on 61 crystals, our DFT code and VASP agreed within 0.05 eV on a centre and 1 point on a share nine times in ten, but another choice of orbitals often changes a share by 10 to 60% of itself, and typically moves a centre by 0.1 eV, or by 0.3 for an early metal's d and 0.7 for a metal's p."}, "notes": ["Our DFT code projects the states on free atoms' orbitals, made orthogonal by Löwdin's method, and our own script averages over energy, so counts and shares are approximate.", "A shell's centre is the mean energy of the middle 80% of its filled states, over all its element's atoms, and its marks are the means around their 10% and 90% points. Its count includes its share of the bonds, so a formally empty shell has one too.", "In our tests against measurement (in arXiv:1505.05245 and arXiv:2007.11150), r²SCAN put the d states of Zn and Cd 1.6 to 3.2 eV too high.", "Energies are from the Fermi level, and states are counted down to −12 eV, or −17 for Zn 3d. A shell may have gaps between its marks, so its centre is a mean and needn't be a level. Weight in a distant band can pull a mark far out, and the centre too.", "Densities of states are of both spins, and are converged to about 5%, except beside narrow peaks and in dips. Those at the Fermi level are averaged over about 0.1 eV, so beside a steep edge they take in its tail.", "These states are calculated without spin–orbit coupling, which would split Au 5d."], "caution": "Some of these results are doubtful; see the notes after them.", "structure": {"cell": {"a": 13.777, "b": 17.965, "c": 2.961}, "sites": [["Cu", "8p", 0.1527, 0.0766, 0], ["Au", "2c", 0.5, 0, 0.5], ["Au", "4h", 0.2774, 0, 0.5], ["Au", "4j", 0, 0.1253, 0.5], ["Au", "4j", 0, 0.3082, 0.5], ["Au", "8q", 0.2312, 0.3282, 0.5], ["Zn", "2a", 0, 0, 0], ["Zn", "8p", 0.1175, 0.2211, 0], ["Zn", "8p", 0.1084, 0.4067, 0]], "relaxed_in": "r²SCAN", "starting_structure": "a calculated one from the Alexandria database"}, "values": {"filled_shells": {"Cu 3d": {"electrons_per_atom": 9.8, "centre_eV": -2.63, "lower_mark_eV": -4.3, "upper_mark_eV": -1.9}, "Au 5d": {"electrons_per_atom": 9.8, "centre_eV": -5.08, "lower_mark_eV": -7.0, "upper_mark_eV": -3.3}, "Zn 3d": {"electrons_per_atom": 10.0, "centre_eV": -7.85, "lower_mark_eV": -8.3, "upper_mark_eV": -6.7}}, "states_at_the_fermi_level_per_eV_per_atom": 0.25, "mean_states_per_eV_per_atom_in_ranges_from_the_fermi_level": {"−1.5 to 0 eV": 0.3, "−0.3 to 0 eV": 0.26, "0 to 0.3 eV": 0.24, "0 to 1.5 eV": 0.23}, "shares_at_the_fermi_level_percent": {"Au 5d": 12, "Cu 3d": 5, "Zn 3d": 1, "the rest": 82}, "states_at_the_fermi_level_per_eV_per_atom_of_its_element": {"Cu 3d": 0.077, "Au 5d": 0.065, "Zn 3d": 0.005}}, "ground_state": {"method": "r²SCAN", "program": "our DFT code", "energy_above_hull_meV_per_atom": 30, "magnetic_order": "none"}, "notes_on_the_results": {"notes": ["Within 1.5 eV of the Fermi level the density of states, per eV and atom and averaged over about 0.1 eV, is highest (0.34) at the lower end of that range. Within 1.5 eV of the Fermi level it is lowest (0.21) at +1.20 eV.", "The rest of the states lies in shells that aren't named, such as most elements' outer s, or in no orbital, as between the atoms. At the Fermi level it is so large that the named shells are a poor description. Most metals' empty p shells aren't projected on, so their neighbours' counts and shares take in part of that weight."]}, "run_times": {"this_property": ["Our DFT code, r²SCAN single point with density of states (24 atoms, 192 k-points, 792-point k-mesh for the density of states): 2.5 min on 16 vCPUs (Intel Xeon)."]}}